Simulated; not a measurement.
{"formula": "Mg2FeRuO6", "space_group": "R3", "property": "band gap", "method": {"name": "HSE06, without phonons or spin–orbit coupling", "program": "dft", "known_error": "In our tests on 44 magnetic insulators of 3d metals, HSE06 missed the measured gap, mostly an edge of absorption, by 0.7 eV on average, and was usually too wide."}, "notes": ["The least direct gap is taken within one spin.", "HSE06's band edges were sought on its k-mesh, at points where the ground state's bands lie at or near their edges, and where its own levels pointed to a narrower gap. So a place that symmetry doesn't fix is usually taken from those bands, and is only rough.", "An atomic sphere holds only a third to three quarters of a 4d or 5d ion's spin.", "Coordinates of k are in the reciprocal axes of the conventional cell.", "The remaining notes are on the crystal's structure and ground state.", "r²SCAN+U can choose the wrong magnetic order, or give one to a crystal that really has none."], "caution": "Some of these results are doubtful; see the notes after them.", "values": {"band_gap_eV": 2.49, "gap_type": "between opposite spins", "valence_top_at": "zone-boundary point k = (0, 0.5, 1)", "conduction_bottom_at": "zone-boundary point k = (0.5, 0, 0.5)", "least_direct_gap_eV": 2.69, "least_direct_gap_at": "near k = (0, 0, 0.88)", "sizes_of_the_largest_moments_within_atomic_spheres_μB": {"Fe": 3.92, "Ru": 1.56, "O": 0.1}}, "structure": {"cell": {"a": 5.091, "c": 13.684}, "sites": [["Mg", "3a", 0, 0, 0], ["Mg", "3a", 0, 0, 0.4977], ["Fe", "3a", 0, 0, 0.2115], ["Ru", "3a", 0, 0, 0.7031], ["O", "9b", 0.0395, 0.3448, 0.772], ["O", "9b", 0.0416, 0.6826, 0.2743]], "relaxed_in": "r²SCAN+U (U = 2.5 eV on Fe)", "starting_structure": "a calculated one from the Alexandria database"}, "ground_state": {"method": "r²SCAN+U", "program": "dft", "energy_above_hull_meV_per_atom": 6, "band_gap_eV": 1.22, "magnetic_order": "ferrimagnetic"}, "notes_on_the_results": {"notes": ["The valence top is in the minority spin, and the conduction bottom in the other.", "HSE06 can hold up moments and open a false gap in a compound of a 4d or 5d metal that is really a metal, as many ruthenates and molybdates are.", "The remaining notes are on the crystal's structure and ground state.", "The ground state leaves out spin–orbit coupling, which is strong on Ru, and can change or remove the moments, and with them the order and any gap."]}, "run_times": {"this_property": ["HSE06 single point with band energies (10 atoms, 4×4×4 k-mesh, bands at 2 k-points, spin-polarised): 31 s on 16 vCPUs (AMD EPYC)."]}}